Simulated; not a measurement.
{"formula": "Bi4Se2S", "space_group": "R-3m", "property": "orbital make-up of the electronic states", "method": {"name": "r²SCAN+rVV10, with Löwdin's projections of the states", "program": "our DFT code", "known_error": "In our tests on 61 crystals, our DFT code and VASP agreed within 0.05 eV on a centre and 1 point on a share nine times in ten, but another choice of orbitals often changes a share by 10 to 60% of itself, and typically moves a centre by 0.1 eV, or by 0.3 for an early metal's d and 0.7 for a metal's p."}, "notes": ["Our DFT code projects the states on free atoms' orbitals, made orthogonal by Löwdin's method, and our own script averages over energy, so counts and shares are approximate.", "A shell's centre is the mean energy of the middle 80% of its filled states, over all its element's atoms, and its marks are the means around their 10% and 90% points. Its count includes its share of the bonds, so a formally empty shell has one too.", "Energies are from the Fermi level, and states are counted down to −17 eV. A shell may have gaps between its marks, so its centre is a mean and needn't be a level. Weight in a distant band can pull a mark far out, and the centre too.", "Densities of states are of both spins, and are converged to about 5%, except beside narrow peaks and in dips. Those at the Fermi level are averaged over about 0.1 eV, so beside a steep edge they take in its tail.", "The rest of the states lies in shells that aren't named, such as most elements' outer s, or in no orbital, as between the atoms.", "These states are calculated without spin–orbit coupling, which would split Bi 6p and Se 4p."], "caution": "The crystal's structure or ground state is in some doubt; see the notes after the results.", "values": {"filled_shells": {"Bi 6s": {"electrons_per_atom": 1.9, "centre_eV": -10.88, "lower_mark_eV": -13.5, "upper_mark_eV": -5.6}, "Bi 6p": {"electrons_per_atom": 2.7, "centre_eV": null, "lower_mark_eV": null, "upper_mark_eV": -0.9}, "Se 4p": {"electrons_per_atom": 4.5, "centre_eV": -3.4, "lower_mark_eV": -5.9, "upper_mark_eV": -1.8}, "S 3p": {"electrons_per_atom": 4.7, "centre_eV": -3.66, "lower_mark_eV": -6.3, "upper_mark_eV": -1.8}}, "states_at_the_fermi_level_per_eV_per_atom": 0.076, "mean_states_per_eV_per_atom_in_ranges_from_the_fermi_level": {"−1.5 to 0 eV": 0.34, "−0.3 to 0 eV": 0.12, "0 to 0.3 eV": 0.09, "0 to 1.5 eV": 0.39}, "shares_at_the_fermi_level_percent": {"Bi 6p": 85, "Se 4p": 7, "Bi 6s": 2, "S 3p": 1, "the rest": 5}, "states_at_the_fermi_level_per_eV_per_atom_of_its_element": {"Bi 6s": 0.003, "Bi 6p": 0.11, "Se 4p": 0.018, "S 3p": 0.007}}, "structure": {"cell": {"a": 4.229, "c": 40.574}, "sites": [["Bi", "6c", 0, 0, 0.1452], ["Bi", "6c", 0, 0, 0.2907], ["Se", "6c", 0, 0, 0.4136], ["S", "3a", 0, 0, 0]], "relaxed_in": "r²SCAN+rVV10", "starting_structure": "a calculated one, made by putting other elements into a structure from the Materials Project or the Crystallography Open Database and relaxing it with the learned potential PET-OMat"}, "ground_state": {"method": "r²SCAN+rVV10", "program": "our DFT code", "energy_above_hull_meV_per_atom": 11, "magnetic_order": "none"}, "notes_on_the_results": {"notes": ["Part of Bi 6p lies far down, among the s bands, which pull its lower mark down to −9.4 eV, and can pull its centre too, which comes out at −3.31 eV, so neither is given as a value.", "Within 1.5 eV of the Fermi level the density of states, per eV and atom and averaged over about 0.1 eV, is highest (0.77) at the upper end of that range. Within 1.5 eV of the Fermi level it is lowest (0.059) at +0.05 eV.", "The remaining notes are on the crystal's structure and ground state.", "The ground state's bands, in r²SCAN+rVV10, touch or overlap only slightly, and that functional can close a real gap."]}, "run_times": {"this_property": ["Our DFT code, r²SCAN+rVV10 single point with density of states (7 atoms, 10×10×10 k-mesh, 18×18×18 k-mesh for the density of states): 31 s on 16 vCPUs (AMD EPYC)."]}}